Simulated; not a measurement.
{"formula": "C4H6DyFO6", "space_group": "C2/m", "property": "one free layer's structure and bands, and the energy to peel it off the crystal", "method": {"name": "r²SCAN+rVV10, with HSE06 for the gap that is marked so", "program": "our DFT code", "known_error": "In our tests its exfoliation energies lay within the wide scatter of measurements for three crystals and 35% under the one measurement for a fourth, the gaps of 11 monolayers were on average a fifth narrower than tunnelling spectra give on a substrate (which itself narrows them), and the ionisation energies of three dichalcogenides were within 0.15 eV of the usual values on a substrate, so that with the narrow gaps their affinities came out 0.4 to 0.6 eV too large, while wide-gap BN's ionisation energy was 1.5 eV too small. Those tests were all without HSE06."}, "notes": ["Energies are for each Å² that the layer has in the crystal.", "The layers touch through hydrogen atoms and may be held by hydrogen bonds, which hold none of the crystals in our tests.", "Here k is in the reciprocal vectors of the layer's cell.", "The band edges leave out the 4f levels of Dy, which may really lie in the gap and set the ionisation energy or the affinity.", "The layer's values leave out spin–orbit coupling.", "The shortest contact between the crystal's layers is H–O.", "The layer was relaxed with about 14 Å of vacuum between its images, keeping its symmetry, and wasn't tested for distortions or unstable vibrations. Its cell is converged to about 0.3% by its stress, with any steps made between relaxations in fixed cells.", "The space group and the ground state are the bulk crystal's, as are the sizes of the errors in the later notes, though their warnings about the method hold for the layer too.", "The remaining notes are on the crystal's structure and ground state.", "Dy is calculated as trivalent, with its 4f electrons held in the core, so their moment and levels are left out. Its PAW file is pslibrary's, regenerated with an added f projector that was set by agreement with VASP.", "The gap in r²SCAN+rVV10 is usually too narrow, but the 4f levels that are left out, above all Pr's and Tb's, can really lie inside a wide gap, and make the real one narrower still."], "caution": "Some of these results are doubtful; see the notes after them.", "structure": {"free_layer": {"layer_group_in_its_standard_setting": "c2/m11", "cell": {"a": 6.527, "b": 6.527, "gamma": 97.31}, "columns": ["element", "x", "y", "height_Å"], "atoms": [["Dy", 0.0247, 0.0247, -1.799], ["Dy", 0.9753, 0.9753, 1.799], ["H", 0.0799, 0.2352, -4.247], ["H", 0.2352, 0.0799, -4.247], ["H", 0.4493, 0.6712, -1.994], ["H", 0.6712, 0.4493, -1.994], ["H", 0.4696, 0.7992, -0.427], ["H", 0.7992, 0.4696, -0.427], ["H", 0.2008, 0.5304, 0.427], ["H", 0.5304, 0.2008, 0.427], ["H", 0.3288, 0.5507, 1.994], ["H", 0.5507, 0.3288, 1.994], ["H", 0.7648, 0.9202, 4.247], ["H", 0.9202, 0.7648, 4.247], ["C", 0.5423, 0.9966, -2.13], ["C", 0.9966, 0.5423, -2.13], ["C", 0.5419, 0.7912, -1.409], ["C", 0.7912, 0.5419, -1.409], ["C", 0.2088, 0.4581, 1.409], ["C", 0.4581, 0.2088, 1.409], ["C", 0.0034, 0.4577, 2.13], ["C", 0.4577, 0.0034, 2.13], ["O", 0.0888, 0.0888, -4.206], ["O", 0.0759, 0.7076, -2.663], ["O", 0.7076, 0.0759, -2.663], ["O", 0.0758, 0.3767, -2.165], ["O", 0.3767, 0.0758, -2.165], ["O", 0.7498, 0.7498, -1.28], ["O", 0.2502, 0.2502, 1.28], ["O", 0.6233, 0.9242, 2.165], ["O", 0.9242, 0.6233, 2.165], ["O", 0.2924, 0.9242, 2.663], ["O", 0.9242, 0.2924, 2.663], ["O", 0.9112, 0.9112, 4.206], ["F", 0.1305, 0.8695, 0.0], ["F", 0.8695, 0.1305, 0.0]], "relaxed_in": "r²SCAN+rVV10"}, "bulk_crystal": {"cell": {"a": 9.018, "b": 9.714, "c": 8.809, "beta": 119.22}, "sites": [["Dy", "4i", 0.1003, 0, 0.2358], ["H", "8j", 0.0504, 0.3906, 0.242], ["H", "8j", 0.1223, 0.3359, 0.9596], ["H", "8j", 0.1698, 0.078, 0.5835], ["C", "8j", 0.0872, 0.3752, 0.8301], ["C", "8j", 0.1324, 0.2707, 0.7319], ["O", "4i", 0.2067, 0, 0.5399], ["O", "4i", 0.3257, 0, 0.1594], ["O", "8j", 0.079, 0.1492, 0.7211], ["O", "8j", 0.2206, 0.3088, 0.6652], ["F", "4g", 0, 0.1312, 0]], "relaxed_in": "r²SCAN+rVV10", "starting_structure": "a measured one from the Crystallography Open Database"}}, "values": {"exfoliation_energy_meV_per_Å2": 39.2, "exfoliation_energy_meV_per_atom": 48, "layer_band_gap_eV": 5.29, "layer_gap_is_direct": null, "layer_least_direct_gap_eV": 5.29, "layer_least_direct_gap_at": "k = (0.5, −0.5)", "layer_band_gap_hse06_eV": 6.59, "layer_ionisation_energy_eV": 6.87, "layer_electron_affinity_eV": 1.58, "layer_magnetic_order_without_4f_moments": "none", "layer_thickness_between_outermost_nuclei_Å": 8.49, "layer_strain_when_freed_percent": {"least": -4.4, "greatest": 0.9}, "layer_spacing_in_the_crystal_Å": 7.69, "shortest_contact_between_layers_Å": 1.89}, "ground_state": {"method": "r²SCAN+rVV10", "program": "our DFT code", "energy_above_hull_meV_per_atom": 127, "magnetic_order_without_4f_moments": "none"}, "notes_on_the_results": {"notes": ["The layer's gap comes out indirect, with its valence top at a point near k = (0.33, −0.33) and its conduction bottom at k = (0.5, −0.5), but by under 0.1 eV, too little for the method to settle.", "In HSE06, by our DFT code, at the same positions and without spin–orbit coupling, the layer's gap is 6.59 eV, direct or nearly so. The crystal's gap in HSE06 is 6.60 eV."]}, "run_times": {"this_property": ["Our DFT code, r²SCAN+rVV10 single point, 9 runs (36 atoms): from 7 s (16 k-points, cell with vacuum) to 15 s (4×4×4 k-mesh) on 16 vCPUs (AMD EPYC), summing to 92 s.", "Our DFT code, r²SCAN+rVV10 relaxation in a fixed cell, 7 runs (36 atoms): from 22 s (16 k-points, cell with vacuum, 9 steps) to 35 s (16 k-points, cell with vacuum, 13 steps) on 16 vCPUs (AMD EPYC), summing to 3.4 min.", "Our DFT code, r²SCAN+rVV10 single point with band energies, 2 runs (36 atoms, 16 k-points, cell with vacuum): 21 s (bands at 36 k-points) and 23 s (bands at 20 k-points) on 16 vCPUs (AMD EPYC).", "Our DFT code, HSE06 single point with band energies (36 atoms, 9 k-points, bands at 1 k-point, cell with vacuum): 2.1 min on 32 vCPUs (AMD EPYC).", "Our DFT code, HSE06 single point with band energies (36 atoms, 18 k-points, bands at 2 k-points): 70 s on 16 vCPUs (AMD EPYC).", "Together these used 2.9 vCPU-hours."]}}